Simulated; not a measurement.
{"formula": "SrCoOSe", "space_group": "P6_3mc", "property": "dielectric response", "method": {"name": "r²SCAN finite displacements for the vibrations and the Born charges, by forces and Berry phases, and HSE06 perturbation theory for the electronic permittivity, at 0 K, in its magnetic order and averaged over that order's domains", "program": "dft", "known_error": "In our tests of this method on magnetic insulators in which HSE06 gave a value, most of them with a U, the electronic permittivity was typically 5% from the measured one (12 crystals, whose mean errors reached 10%), and the static one typically 7% (15, many measured at room temperature, whose mean errors reached 21%)."}, "notes": ["Perturbation theory here doesn't take r²SCAN with spin, so the electronic permittivity is HSE06's, on the same structure.", "The indices and the reflectance, at normal incidence, hold well below the gap and above the vibrations, and the polarisability is by Clausius and Mossotti's relation. A single permittivity is a mean over directions, and the single index and the reflectance follow from the mean electronic permittivity. The principal indices are listed lowest first, and the birefringence is their spread.", "Tensors have x along a and y in the plane of a and b, and a Born tensor is that of the atom at its site's listed position, with a row for each direction of the field.", "The listed frequencies are harmonic, at Γ and transverse, with each degenerate set given once. Stability away from Γ wasn't calculated.", "The static permittivity is for a cell that keeps its shape, so it leaves out any part from a piezoelectric strain.", "The remaining notes are on the crystal's structure and ground state.", "r²SCAN can choose the wrong magnetic order, or give one to a crystal that really has none.", "r²SCAN puts the magnetic metals Cr, Fe and Co too low in energy beside many of their compounds, so this crystal's energy above the hull may be too high."], "caution": "Some of these results are doubtful; see the notes after them.", "structure": {"cell": {"a": 4.02, "c": 11.441}, "sites": [["Sr", "2b", "1/3", "2/3", 0], ["Co", "2a", 0, 0, 0.2243], ["O", "2a", 0, 0, 0.0633], ["Se", "2b", "1/3", "2/3", 0.2966]], "relaxed_in": "r²SCAN", "starting_structure": "a calculated one from the Alexandria database"}, "values": {"static_permittivity": 9.0, "electronic_permittivity": 4.82, "ionic_permittivity": 4.18, "refractive_index": 2.2, "principal_refractive_indices": [2.069, 2.256, 2.256], "birefringence": 0.187, "reflectance_below_the_gap": 0.14, "electronic_polarisability_Å3_per_formula_unit": 10.7, "static_permittivity_tensor": [[8.75, 0, 0], [0, 8.75, 0], [0, 0, 9.49]], "electronic_permittivity_tensor": [[5.09, 0, 0], [0, 5.09, 0], [0, 0, 4.28]], "born_charges_e": [{"site": "Sr", "mean": 2.62, "tensor": [[2.52, 0, 0], [0, 2.52, 0], [0, 0, 2.82]]}, {"site": "Co", "mean": 1.32, "tensor": [[1.24, 0, 0], [0, 1.24, 0], [0, 0, 1.5]]}, {"site": "O", "mean": -2.26, "tensor": [[-1.84, 0, 0], [0, -1.84, 0], [0, 0, -3.1]]}, {"site": "Se", "mean": -1.69, "tensor": [[-1.92, 0, 0], [0, -1.92, 0], [0, 0, -1.22]]}], "infrared_active_frequencies_cm-1": [97, 140, 200, 220, 328, 572], "permittivity_that_each_adds": [0.93, 1.3, 0.05, 0.42, 1.09, 0.38], "other_optical_frequencies_cm-1": [62, 75, 102, 126, 215, 219, 330, 640], "highest_polar_longitudinal_frequency_cm-1": 648}, "ground_state": {"method": "r²SCAN", "program": "dft", "energy_above_hull_meV_per_atom": 23, "magnetic_order": "antiferromagnetic"}, "notes_on_the_results": {"notes": ["Of the 4.18 that the ions add to the mean permittivity, 1.30 comes from the vibration at 140 cm⁻¹ (kinetic energy 58% Sr and 39% Se), 1.09 from that at 328 cm⁻¹ (89% O and 11% Sr) and 0.93 from that at 97 cm⁻¹ (53% Sr, 27% Se and 15% Co). The polar vibrations' mean frequency, weighted by what each adds and taken over inverse squares, is 149 cm⁻¹.", "The lowest optical vibration's kinetic energy is 39% Se, 33% Co and 24% Sr, and the highest one's 85% O and 14% Co.", "Where the gap without exact exchange is narrow or closed, as it is here, HSE06's electronic permittivity can be far off.", "For comparison, the crystal was relaxed again and calculated wholly in PBEsol, with a U of 3.32 eV on Co. Its volume there is 1.6% smaller. Its gap on the k-mesh is then 1.74 eV. That gives a mean electronic permittivity of 6.07 and a static one of 10.4, with the lowest vibration at 60 cm⁻¹. That relaxation, and any run in PBEsol with phonons or Berry phases, count in this record's times, but not in its values.", "The remaining notes are on the crystal's structure and ground state.", "A non-collinear magnetic order, of which none was calculated, is likely to be lower.", "In its magnetic order, a distortion shifts atoms by up to 0.01 Å, which is averaged out in the structure that is given.", "Without a U, the gap in r²SCAN of a compound with moments on an open d shell can be several times too narrow."]}, "run_times": {"this_property": ["r²SCAN finite-difference Γ-point phonons with their ground state (32 atoms, 36 k-points, spin-polarised): 17 min on 16 vCPUs (AMD EPYC).", "r²SCAN single point with Berry-phase polarisation, 25 runs (32 atoms, 120 k-points, spin-polarised): 62 s to 4.3 min each on 16 vCPUs, summing to 82 min.", "HSE06 single point (32 atoms, 18 k-points, spin-polarised): 9.2 min on 16 vCPUs (Intel Xeon).", "HSE06 DFPT permittivity and Born charges with their ground state (32 atoms, 18 k-points, further k-points of its own for the field's response, spin-polarised): 23 min on 32 vCPUs (AMD EPYC).", "PBEsol+U single point, 2 runs (32 atoms, 18 k-points, spin-polarised): 38 to 84 s each on 4 vCPUs.", "PBEsol+U single point (32 atoms, 72 k-points, spin-polarised): 48 s on 16 vCPUs (AMD EPYC).", "PBEsol+U search for the lowest filling of the orbitals (32 atoms, 8 k-points, spin-polarised, light settings): 41 s on 16 vCPUs (AMD EPYC).", "PBEsol+U relaxation (32 atoms, 18 k-points, spin-polarised, 5 steps): 30 s on 16 vCPUs (AMD EPYC).", "PBEsol+U single point with band energies, 3 runs (32 atoms, 72 k-points, spin-polarised): from 64 s (bands at 8 k-points) to 2.4 min (bands at 55 k-points) on 16 vCPUs (AMD EPYC), summing to 4.6 min.", "PBEsol+U DFPT Γ-point phonons, permittivity and Born charges with their ground state (32 atoms, 24 k-points, further k-points of its own for the field's response, spin-polarised): 10 min on 16 vCPUs (AMD EPYC).", "Together these used 46 vCPU-hours."]}}